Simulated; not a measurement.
{"formula": "CoGe", "space_group": "P6_3/mmc", "property": "plasma frequency and Fermi velocity", "method": {"name": "r²SCAN", "program": "The DFT code and BoltzTraP2 26.3.1", "known_error": "In our tests on 28 metals, its plasma frequencies missed the measured ones by 13% in the median and were mostly too high, most of all in the magnets Fe and FeSn, at 1.7 and 2.6 times the measured."}, "notes": ["BoltzTraP2 interpolated the bands from 700 irreducible k-points. The sums over the Fermi surface are at 300 K, without spin–orbit coupling. The plasma frequency is Drude's, unscreened. All electrons are taken to have one mean free path λ, which isn't calculated. Correlations that make electrons heavier are left out.", "The remaining notes are on the crystal's structure and ground state.", "r²SCAN puts the magnetic metals Cr, Fe and Co too low in energy beside many of their compounds, so one that has been made can seem unstable, most of all where that element is among its competing phases."], "caution": "The crystal's structure or ground state is in some doubt; see the notes after the results.", "structure": {"cell": {"a": 3.49, "c": 5.064}, "sites": [["Co", "2a", 0, 0, 0], ["Ge", "2c", "1/3", "2/3", 0.25]], "relaxed_in": "r²SCAN", "starting_structure": "a calculated one from the Alexandria database"}, "values": {"plasma_frequency_eV": 5.74, "rms_fermi_velocity_1e5_m_per_s": 5.6, "resistivity_times_mean_free_path_1e-16_ohm_m2": 8.68, "lowest_plasma_frequency_eV": 4.46, "highest_plasma_frequency_eV": 6.29, "resistivity_times_mean_free_path_along_best_axis_1e-16_ohm_m2": 7.4, "resistivity_times_mean_free_path_along_worst_axis_1e-16_ohm_m2": 13.3}, "ground_state": {"method": "r²SCAN", "program": "dft", "energy_above_hull_meV_per_atom": 112, "magnetic_order": "none"}, "notes_on_the_results": {"notes": ["The plasma frequency is 6.29 eV in the ab plane and 4.46 along c, with a root mean square of 5.74. On their own k-mesh, these sums have 0.54 states per eV and atom at the Fermi level.", "The resistivity times λ is 7.40 × 10⁻¹⁶ Ω m² in the ab plane and 13.3 along c, with a harmonic mean of 8.68.", "The remaining notes are on the crystal's structure and ground state.", "The crystal lies 112 meV per atom above another structure of this formula, one built by analogy with a form of NiGe, in space group Pnma.", "Another structure of this formula, one from the Materials Project in space group P2_13, lies 27 meV per atom below the crystal."]}, "run_times": {"this_property": ["r²SCAN single point with band energies, 5 runs (4 atoms, 968 k-points): from 6 s (bands at 105 k-points) to 14 s (bands at 700 k-points) on 4 vCPUs, summing to 49 s.", "BoltzTraP2, band interpolation and Boltzmann transport, 3 runs (4 atoms, 6 bands): from 10 s (280 irreducible k-points) to 12 s (700 irreducible k-points) on 4 vCPUs (Intel Xeon), summing to 34 s.", "Together these used 5.5 vCPU-minutes."]}}